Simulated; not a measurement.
{"formula": "C12H2F8N2S4", "space_group": "P2_1/c", "property": "relaxed structure and formation energy", "method": {"name": "r²SCAN+rVV10", "program": "dft", "known_error": "On molecular and organic crystals with hydrogen in our tests, none with a Hubbard U, it put 14 formation energies 0.1 eV per atom below their measured enthalpies, and made volumes 5% too small, on average. Its competing phases and elements may have used any of our builds. Put on one zero, their energies agreed within 0.13 meV per atom in nine of ten, but about one magnetic run in fifty ended in another state."}, "notes": ["The hull is built from a list of measured and predicted phases of these elements, in the same method. Most of those were relaxed by a learned potential and then loosely by DFT, which in a few left the potential's cell as it was.", "The cohesive energy is relative to free atoms, and not to free molecules.", "An organic compound can lie far above the hull and still keep, since its bonds change only over high barriers.", "The groups are judged by their atoms' distances, and leave out bonds to metals.", "A label such as C1 counts that element's sites, in the structure's order.", "The formation energy is relative to graphite, H₂ molecules, N₂ molecules, orthorhombic S₈ and F₂ molecules.", "Our list of phases has no other structure of this formula, so none was compared.", "In a crystal of molecules, the gap in r²SCAN+rVV10 was typically 35 to 45% narrower than by G₀W₀ in our tests."], "structure": {"cell": {"a": 12.116, "b": 5.278, "c": 13.44, "beta": 124.53}, "sites": [["C", "4e", 0.1184, 0.1263, 0.3897], ["C", "4e", 0.1373, 0.2049, 0.977], ["C", "4e", 0.1856, 0.1631, 0.3355], ["C", "4e", 0.224, 0.0017, 0.0099], ["C", "4e", 0.2739, 0.1357, 0.8676], ["C", "4e", 0.2943, 0.5361, 0.4574], ["H", "4e", 0.4026, 0.7221, 0.9276], ["N", "4e", 0.3744, 0.7497, 0.9853], ["S", "4e", 0.3542, 0.0873, 0.7933], ["S", "4e", 0.4909, 0.6491, 0.1262], ["F", "4e", 0.0356, 0.5696, 0.8586], ["F", "4e", 0.0699, 0.2361, 0.0264], ["F", "4e", 0.1655, -0.0043, 0.2525], ["F", "4e", 0.2341, 0.6647, 0.5895]], "relaxed_in": "r²SCAN+rVV10", "before_relaxation": {"source": "a measured one from the Crystallography Open Database", "space_group": "P2_1/c", "cell": {"a": 12.166, "b": 5.389, "c": 13.814, "beta": 123.79}, "sites": [["C", "4e", 0.1228, 0.1416, 0.3919], ["C", "4e", 0.1417, 0.1996, 0.978], ["C", "4e", 0.1899, 0.1828, 0.3401], ["C", "4e", 0.2272, 0.0033, 0.0115], ["C", "4e", 0.2779, 0.1229, 0.8727], ["C", "4e", 0.2975, 0.5408, 0.4606], ["H", "4e", 0.401, 0.725, 0.944], ["N", "4e", 0.3779, 0.7476, 0.9901], ["S", "4e", 0.36, 0.0706, 0.8012], ["S", "4e", 0.4936, 0.6626, 0.1274], ["F", "4e", 0.0391, 0.55, 0.8592], ["F", "4e", 0.075, 0.2362, 0.0273], ["F", "4e", 0.1704, 0.022, 0.2572], ["F", "4e", 0.2383, 0.6548, 0.5916]]}}, "values": {"formation_energy_eV_per_atom": -0.48, "energy_above_hull_meV_per_atom": 314, "cohesive_energy_eV_per_atom": 4.99, "band_gap_eV": 2.89, "gap_is_direct": false, "least_direct_gap_eV": 2.98, "density_g_per_cm3": 2.13, "volume_Å3_per_atom": 12.64, "magnetic_order": "none", "covalent_groups_of_non_metals_per_formula_unit": {"C12H2F8N2S4": 1}, "dimensions_of_bonding": 0, "is_polar": false, "nearest_neighbours_Å": {"H–N": 1.02, "C–F": 1.32, "C–C": 1.38, "N–S": 1.68, "C–S": 1.76}, "neighbours": {"C1, C2, C3 and C4": "1 F at 1.32 to 1.33 Å and 2 C at 1.38 to 1.39 Å", "C5": "2 C at 1.39 and 1.41 Å (119° apart) and 1 S at 1.76 Å", "C6": "2 C at 1.39 and 1.41 Å and 1 N at 1.40 Å", "H": "1 N at 1.02 Å, facing 1 S at 2.47 Å (N–H···S 114°)", "N": "1 H at 1.02 Å, 1 C at 1.40 Å and 1 S at 1.68 Å (C–N–S 125°)", "S1": "1 C at 1.76 Å and 1 S at 2.08 Å (C–S–S 103°)", "S2": "1 N at 1.68 Å and 1 S at 2.08 Å (N–S–S 108°)", "F1, F2, F3 and F4": "1 C at 1.32 to 1.33 Å"}, "lowest_mixture_of_other_formulas": [{"formula": "C", "share_of_atoms": 0.367}, {"formula": "CF4", "space_group": "C2/c", "share_of_atoms": 0.306, "formation_energy_eV_per_atom": -2.036, "structure_is_from": "the Materials Project"}, {"formula": "S", "share_of_atoms": 0.143}, {"formula": "NH4(HF)3F", "space_group": "R3c", "share_of_atoms": 0.122, "formation_energy_eV_per_atom": -1.365, "structure_is_from": "the Materials Project"}, {"formula": "N2", "space_group": "P4_2/mnm", "share_of_atoms": 0.061, "formation_energy_eV_per_atom": -0.047, "structure_is_from": "the Materials Project"}], "energy_above_that_mixture_meV_per_atom": 314}, "measured": ["Measured at an unlisted temperature: a = 12.166 Å, b = 5.389 Å, c = 13.814 Å and β = 123.79° (Inorganic Chemistry, 2011; COD 4324790). The relaxed volume is 5.9% smaller. In the measured cell, the relaxed fractional coordinates put every atom but H within 0.16 Å of its measured place, and every H within 0.24 Å. A measured place of H is often rough, above all where it was found with X-rays, which hardly see H and put it too near the atom that it is bonded to."], "notes_on_the_results": {"notes": ["DFT reaches this structure both by itself and after a learned potential has taken the relaxation's first steps. No distortion of lower symmetry was looked for, except any that an order of spins or orbitals brings, so the crystal may be unstable against one.", "Its volume ends 6% smaller than in the measured structure from which it began. The calculation leaves out thermal and zero-point expansion.", "The strongest bonds, judged by their lengths, form separate C₁₂H₂N₂S₄F₈ groups, and the shortest contact between those is H–S at 2.66 Å. Between atoms other than H it is F–F at 2.70 Å.", "No moments survive from a start with parallel spins.", "The band gap is indirect, from a point near k = (0.41, 0, −0.24) to a point near k = (0.03, 0.37, −0.01). The least direct gap lies at a point near k = (0.05, 0.15, −0.01). Here k is in the reciprocal axes of the conventional cell."]}, "run_times": {"relaxation_and_ground_state": ["The learned potential PET-MAD, first guess at the structure, which DFT may not use (56 atoms): 31 s on 4 vCPUs (Intel Xeon).", "r²SCAN+rVV10 single point, 2 runs (56 atoms, 16 k-points, spin-polarised): 10 to 28 s each on 16 vCPUs (AMD EPYC).", "r²SCAN+rVV10 relaxation, 4 runs (56 atoms): from 15 s (12 k-points, 5 steps) to 57 s (16 k-points, 12 steps) on 16 vCPUs, summing to 1.8 min.", "r²SCAN+rVV10 single point with band energies, 3 runs (56 atoms, 16 k-points): from 11 s (bands at 41 k-points) to 67 s (bands at 63 k-points) on 16 vCPUs, summing to 93 s.", "Together these used 66 vCPU-minutes."]}}